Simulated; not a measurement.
{"title": "Dissociative adsorption, on bare monoclinic WO₃(001): ZnEt₂ dissociates at its bond to Et", "sort": "dissociative adsorption", "process": "Steps of this sort occur in chemical vapour and atomic layer deposition. These molecules and this surface are one of many combinations that were calculated for comparison, and need not be a working process.", "equation": "ZnEt₂ → ZnEt* + Et*", "notation": "A star marks what is bound to the surface. Et is ethyl.", "surface": "bare monoclinic WO₃(001)", "molecules": ["ZnEt₂, diethylzinc (DEZ)"], "series": [{"series": "on several surfaces: ZnEt₂ dissociates at its bond to Et", "what_changes": "the surface", "here": "bare monoclinic WO₃(001)"}], "method": {"slab": "The slab was cut from the bulk crystal, with 4 layers of octahedra, of which the lowest 2 are held. Half of the outer W keep their upright O. Its back is bare and relaxed. The cell has r²SCAN+rVV10's own lattice constants. The crystal's relaxed lattice is up to 2.5% from the measured one (Acta Cryst. B 25, 1420), and the slab's W planes lie 3 to 4% further apart than in that relaxed crystal. For this record DFT relaxed all but the 64 held atoms of the slab's 128 (W₃₂O₉₆), in a periodic cell of 10.42 by 10.42 Å at 90° (1.08 nm²) that is 32.5 Å high.", "dft": "Plane-wave PAW DFT in our DFT code, with a cutoff of 540 eV (around which the plane waves fade out), a 2×2 mesh of k-points shifted from Γ by 0.5 and 0.5 of a step, Gaussian smearing of 0.01 eV and a dipole correction. Each gas is one molecule in a box, at the same cutoff. Structures were converged on r²SCAN+rVV10's own forces, to 0.03 eV/Å unless a doubt says otherwise, by our optimiser, in which a learned potential only chooses the next point. Each energy is then a single point with a search for lower electronic states, magnetic ones included. The values in HSE06-D3(BJ), rev-vdW-DF2 and RPBE are such single points on r²SCAN+rVV10's structures, and not those methods' own minima or saddles. RPBE has no dispersion term, so can put a state that dispersion binds, as it does a large adsorbed molecule, far too high. The values on a finer k-mesh are single points on the same structures.", "search": "Paths were searched with the potential PET-MAD (PET-MAD-S 1.6, learned from r²SCAN without spin), with D3(BJ) added. From 10 choices of reacting atoms it relaxed 224 poses with the bonds half made, tried to climb from 32 of them to saddles, and drove the bonds from 20 other starts, and found 26 paths, repeats included. The choices were of these sorts: with the molecule's Zn brought to an O atom bonded to one W, and its C to a W atom bonded to five O; with the molecule's Zn brought to an O atom bonded to two W, and its C to a W atom bonded to five O, across the bond between those; with the molecule's Zn brought to an O atom bonded to two W, and its C to a W atom bonded to five O. A second learned potential made 180 further searches for saddles and relaxed 200 poses of the adsorbed gas. 2 of the lowest paths were then tried in DFT. The record gives one that runs downhill from the gas if there is one, and otherwise the lowest, preferring those without side reactions. A lower path, or another reaction altogether, may exist. Any barrier between the gas and the path's start wasn't searched for in DFT.", "warnings": "The optimiser's points go through the program's interface for dynamics, which can warn of a trajectory's energy whenever the search jumps to an unrelated structure. A real change of electronic state at a given structure shows against its single point, and is then listed as a doubt."}, "known_errors": ["This sort of step missed our check against measurements. Against 2 measured activation energies of water's and methanol's sticking on Si(001), with zero-point terms added, r²SCAN+rVV10 was off by 0.45 eV on average (123% of their mean size), and too low in each. On the same structures the error was 0.27 eV (74%) in HSE06-D3(BJ), 0.33 eV (92%) in rev-vdW-DF2, 0.15 eV (40%) in RPBE. An apparent activation energy of sticking is only a rough measure of the saddle's energy from the gas. No precursor was checked.", "In 97 random steps of this kind, searched with one potential, a second search with twice the tries found a path more than 0.1 eV lower, or one with no barrier, in 16, where barriers averaged 0.9 eV. Three slower ones hadn't ended, and neither search can find a mechanism that wasn't among its routes.", "On our structures, mostly of non-metals, VASP's single points repeated 133 of r²SCAN+rVV10's barriers to 0.008 eV on average (1% of their mean size), and 159 reaction energies to 0.012 eV (1%). A finer k-mesh moved such values by under 0.01 eV on average (under 1%), and by 0.17 eV at most.", "Energies are electronic ones, extrapolated to no smearing, with no zero-point, thermal or entropy terms and no spin–orbit coupling. They hold for this slab and coverage, and the slab's size wasn't varied for this case."], "doubts": ["Some of these results are doubtful; see the notes after them."], "reacting_bonds": {"site_and_mechanism": "with the molecule's Zn brought to an O atom bonded to one W, and its C to a W atom bonded to five O", "bonds_to_form": ["Zn129–O127", "C131–W110"], "bonds_to_break": ["Zn129–C131"]}, "outcome": "No saddle was found, and the barrier is unknown. The atoms were dragged into the product's bonding, and fell out of it when they were let go.", "values": [{"quantity": "barrier", "definition": "No saddle was found, in r²SCAN+rVV10. The other methods didn't test that.", "eV": null}, {"quantity": "adsorption energy", "definition": "The energy of the path's start less that of the reactants apart. It's negative where the gas binds, before it reacts. Only places near the reacting sites were searched.", "eV": {"r²SCAN+rVV10": -1.06, "HSE06-D3(BJ)": -1.05, "rev-vdW-DF2": -0.77, "RPBE": 0.57, "r²SCAN+rVV10 on a finer k-mesh": -1.08}, "agreement": "The slab's 3 methods with dispersion agree on the sign, and span 0.29 eV, or 27% of r²SCAN+rVV10's value. RPBE, without dispersion, has the opposite sign to r²SCAN+rVV10."}, {"quantity": "reaction energy to the lowest product found", "definition": "The same equation's energy, to the lowest product found, which DFT relaxed from a like state that this or another case had reached on the same face. This case's series take this value. In it O119 is bonded to W110, W118 and Zn129; O122 is bonded to W108, W115 and Zn129; O124 is bonded to W108, W118 and Zn129; O126 is bonded to C131 and W117; Zn129 is bonded to C138, O122, O124 and O119; C131 is bonded to H136, H135, O126 and C130.", "eV": {"r²SCAN+rVV10": -1.96, "HSE06-D3(BJ)": -1.55, "rev-vdW-DF2": -1.61, "RPBE": 0.21, "r²SCAN+rVV10 on a finer k-mesh": -2.08}, "agreement": "The slab's 3 methods with dispersion agree on the sign, and span 0.41 eV, or 21% of r²SCAN+rVV10's value. RPBE, without dispersion, has the opposite sign to r²SCAN+rVV10."}], "notes": ["HSE06-D3(BJ)'s values are less sure, since the program warned of the surface before the step and the path's start (dispersion reference change)."], "states": {"about": "All of these are r²SCAN+rVV10's, unless a key names another method. An atom's number is its place in the cell, and a bonded neighbour is any atom within about 1.3 times the sum of the covalent radii, which at a saddle can be a mere contact. Energies count from the surface before the step, with any arriving gas far away. A slab's gap and edges are those of the whole thin slab at its k-points, surface states and underside included, so they aren't the material's own. Those points omit Γ, so they can overstate even the slab's gap, and serve only to compare states. Where a molecule has no bound empty level, its LUMO is a state of its box. The dipole is the whole cell's, and is positive where its positive end is on top.", "in_order": [{"state": "the surface before the step", "is": "a minimum", "bonded_neighbours_Å": {"W110": "O94 1.73, O111 1.85, O119 1.86, O103 1.90, O114 1.92", "O127": "W115 1.69"}, "bader_charges_e": {"W110": 3.13, "O127": -0.79}, "gap_eV": {"r²SCAN+rVV10": 2.05, "HSE06-D3(BJ)": 2.95}, "band_edges_from_the_vacuum_eV": {"r²SCAN+rVV10": {"highest_filled": -8.37, "lowest_empty": -6.32}, "HSE06-D3(BJ)": {"highest_filled": -9.12, "lowest_empty": -6.17}}, "dipole_e_Å": -0.01}, {"state": "the arriving gas", "is": "a molecule of ZnC₄H₁₀", "lengths_Å": {"Zn129–C131": 1.93}, "bonded_neighbours_Å": {"Zn129": "C138 1.93, C131 1.93", "C131": "H136 1.10, H135 1.10, C130 1.53, Zn129 1.93"}, "bader_charges_e": {"Zn129": 0.78, "C131": -0.31}, "homo_lumo_gap_eV": {"r²SCAN+rVV10": 5.15, "HSE06-D3(BJ)": 5.59}}, {"state": "the path's start", "is": "a minimum", "energy_eV": -1.06, "lengths_Å": {"Zn129–O127": 2.48, "C131–W110": 3.01, "Zn129–C131": 1.96}, "bonded_neighbours_Å": {"W110": "O94 1.73, O111 1.84, O119 1.86, O114 1.93, O103 1.93", "O127": "W115 1.70", "Zn129": "C138 1.94, C131 1.96", "C131": "H136 1.09, H135 1.11, C130 1.52, Zn129 1.96"}, "bader_charges_e": {"W110": 3.11, "O127": -0.87, "Zn129": 0.87, "C131": -0.3, "sum over the atoms from the gas": 0.13}, "gap_eV": {"r²SCAN+rVV10": 0.14, "HSE06-D3(BJ)": 0.72}, "dipole_e_Å": 0.24}, {"state": "the path's end", "is": "no minimum, but the point to which the atoms were dragged", "energy_eV": -0.6, "lengths_Å": {"Zn129–O127": 1.97, "C131–W110": 2.29, "Zn129–C131": 2.47}, "other_bonds_since_the_reactants": "Zn129–H135 formed"}]}, "structures": {"about": "Positions in Å of the reacting groups and the atoms that hold them, with the vacuum along +z. The slab is periodic in its plane, so two bonded atoms may be printed a cell apart. The minima and saddles are r²SCAN+rVV10's.", "the path's start": "O94 9.46 0.55 17.75; O103 8.31 2.35 19.57; W110 9.53 0.86 19.46; O111 10.92 2.06 19.60; O114 8.01 -0.17 20.07; W115 12.05 3.59 20.13; O119 10.60 -0.55 20.02; O127 11.75 3.54 21.81; Zn129 9.68 3.19 23.12; C130 9.13 0.20 23.27; C131 9.65 1.36 22.43; H132 9.16 -0.75 22.72; H133 9.74 0.07 24.17; H134 8.10 0.36 23.59; H135 8.96 1.52 21.58; H136 10.66 1.15 22.06; C137 9.50 6.10 22.77; C138 9.65 4.99 23.81; H139 9.64 7.10 23.19; H140 10.27 6.01 21.98; H141 8.51 6.08 22.31; H142 10.59 5.13 24.36; H143 8.85 5.09 24.55"}, "notes_on_the_results": {"doubts": ["The program warned of the lowest product in HSE06-D3(BJ) (dispersion reference change, gap may close).", "In the path's start the molecule comes within 2.7 Å of its periodic image, so the values are those of a crowded layer."]}, "run_times": ["search for the step's paths with the learned potential PET-MAD and D3(BJ) (143 atoms): 6,305 s on 16 vCPUs (Intel Xeon).", "first guesses at the step's saddles with the learned potential PET-MAD and D3(BJ) (143 atoms): 774 s on 16 vCPUs (AMD EPYC).", "searches for saddles and their ends with a learned potential, and not DFT, 3 runs (143 atoms): 33 to 158 s each on one shared H100.", "turning groups about their bonds, with no energies: 2 s on 4 vCPUs (Intel Xeon).", "relaxations with a learned potential, and not DFT, 2 runs (143 atoms): 34 to 41 s each on one shared H100.", "checks of the proposed structures with the learned potential PET-MAD and D3(BJ), 2 runs (143 atoms): 25 to 641 s each on 8 vCPUs (Intel Xeon).", "r²SCAN+rVV10 relaxation in our DFT code, with the learned potential PET-MAD choosing the steps, 13 runs (128 to 143 atoms): 126 to 2,140 s each on 16 vCPUs (AMD EPYC, AMD EPYC 9755, Intel Xeon).", "r²SCAN+rVV10 single point in our DFT code, with a search for lower electronic states, 15 runs (128 to 143 atoms): 276 to 3,811 s each on 16 vCPUs (AMD EPYC, AMD EPYC 9755, Intel Xeon, Intel Xeon 6975P-C).", "r²SCAN+rVV10 relaxation of a molecule in our DFT code, with the learned potential PET-MAD choosing the steps (15 atoms): 30 s on 8 vCPUs (AMD EPYC).", "r²SCAN+rVV10 single point of a molecule in our DFT code, with a search for lower electronic states, 2 runs (15 atoms): 37 to 74 s each on 8 vCPUs (AMD EPYC, Intel Xeon).", "r²SCAN+rVV10 search for saddles and their ends in our DFT code, with the learned potential PET-MAD choosing the steps (143 atoms): 28,008 s on 16 vCPUs (Intel Xeon).", "search for the lowest product with the learned potential PET-MAD and D3(BJ) (143 atoms): 624 s on 16 vCPUs (Intel Xeon).", "relaxations with the learned potential PET-MAD and D3(BJ) (143 atoms): 149 s on 16 vCPUs (AMD EPYC).", "rev-vdW-DF2 single point in our DFT code, with a search for lower electronic states, 3 runs (128 to 143 atoms): 153 to 1,852 s each on 16 vCPUs (AMD EPYC, AMD EPYC 9755, Intel Xeon).", "RPBE single point in our DFT code, with a search for lower electronic states, 3 runs (128 to 143 atoms): 207 to 915 s each on 16 vCPUs (AMD EPYC, AMD EPYC 9755, Intel Xeon).", "HSE06-D3(BJ) single point in our DFT code, with a search for lower electronic states, 2 runs (143 atoms): 41 to 155 s each on one H100.", "r²SCAN+rVV10 single point in our DFT code, with a search for lower electronic states, 3 runs (128 to 143 atoms): 800 to 3,705 s each on 32 vCPUs (AMD EPYC 9755).", "rev-vdW-DF2 single point of a molecule in our DFT code, with a search for lower electronic states (15 atoms): 21 s on 8 vCPUs (AMD EPYC).", "RPBE single point of a molecule in our DFT code, with a search for lower electronic states (15 atoms): 12 s on 8 vCPUs (AMD EPYC).", "HSE06-D3(BJ) single point of a molecule in our DFT code, with a search for lower electronic states (15 atoms): 31 s on 8 vCPUs (AMD EPYC).", "HSE06-D3(BJ) single point in our DFT code, with a search for lower electronic states (128 atoms): 3,802 s on 16 vCPUs (Intel Xeon).", "r²SCAN+rVV10 force constants by finite differences in our DFT code (15 atoms): 366 s on 8 vCPUs (AMD EPYC).", "r²SCAN+rVV10 force constants by finite differences in our DFT code, 2 runs (128 to 143 atoms): 2,506 to 5,728 s each on 16 vCPUs (Intel Xeon)."]}